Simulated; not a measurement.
{"formula": "AgGaTeSe", "space_group": "Cc", "property": "point defect", "of": {"defect": "Ag on Ga's site"}, "method": {"name": "r²SCAN+rVV10 supercell at one k-point, searched from several starting structures in PBEsol, corrected for its size, and set against HSE06's band edges", "program": "VASP 6.6.1, with our DFT code for the band edges and the permittivity, and pydefect 0.10.1 for the correction", "known_error": "This sort of defect wasn't checked systematically, but donors' levels deeper than 0.1 eV were 0.4 eV from measured ones on average, and anion vacancies' 0.6 eV; formation energies were 0.5 eV off for Schottky and Frenkel pairs, nearly all in halides, and a like calculation of neutral oxygen vacancies was 0.8 eV off."}, "notes": ["Charges from +2 to −4 were calculated, in a supercell of 48 atoms whose images lie 11.2 Å apart. There, at one mean-value k-point, away from Γ, VASP relaxed 21 defect structures with PBEsol, and then, with r²SCAN+rVV10, the best at each charge that the defect held. A relaxation stops, often at its first step in the second functional, once it is predicted to gain under 4 meV more in the first or 8 meV in the second, and that gain is counted. One that runs out of steps may have up to 50 meV left. The size correction (after Kumagai and Oba) uses a static permittivity of 11.2 to 11.7 by axis.", "Each charge's spin was chosen at a k-point that splits degenerate levels, and in PBEsol unless another came close there, so a higher one may be the true one. Only the nearest neighbours are listed, so longer bonds may be left out.", "The remaining notes are on the crystal's structure and ground state.", "r²SCAN+rVV10 puts Cu's and Ag's filled d levels too high, so such a compound's gap is typically 0.6 to 1.1 eV too narrow, and can close."], "caution": "Some of these results are doubtful; see the notes after them.", "values": {"stable_charges": null, "transition_levels": null, "formation_energy_with_fermi_level_at_valence_band_top_eV": null, "formation_energy_with_fermi_level_in_mid_gap_eV": null}, "structure": {"cell": {"a": 8.706, "b": 8.704, "c": 7.113, "beta": 126.12}, "sites": [["Ag", "4a", 0, 0.135, 0], ["Ga", "4a", 0.0229, 0.3848, 0.4991], ["Te", "4a", 0.152, 0.1351, 0.7505], ["Se", "4a", 0.1268, 0.3899, 0.2485]], "relaxed_in": "r²SCAN+rVV10", "starting_structure": "a calculated one from the Open Quantum Materials Database"}, "ground_state": {"method": "r²SCAN+rVV10", "program": "our DFT code", "energy_above_hull_meV_per_atom": 12, "magnetic_order": "none"}, "notes_on_the_results": {"notes": ["The band edges are HSE06's, by our DFT code, 1.3 eV apart. Aligned by the mean electrostatic potential, HSE06's valence-band top lies 0.30 eV below r²SCAN+rVV10's, and its conduction-band bottom 0.24 eV above r²SCAN+rVV10's, whose gap is 0.75 eV with the supercell's settings. These values leave out spin–orbit coupling, which narrows the ground state's gap by 0.09 eV. Unless it is said below, a deep level stays put while those edges move, so its depth changes by that edge's shift.", "The defect's levels aren't settled, since at a charge of −4 the whole cell rearranged. Started from the same rearrangement, the perfect supercell gains nothing that matters in PBEsol, so the rearrangement is the defect's own, and reaches too far for this cell.", "The study goes on without counting those runs of the defect, so none of the numbers below is settled. That leaves no calculated state at a charge of −4, though one there may be stable. It may lie far lower, so any formation energy below may be far too high, and any charge beyond those that were calculated is a guess. As the Fermi level rises through the gap, the defect's charge goes from 0 to −1, then −2. (0/−1) lies 0.14 eV above the valence-band top and 1.16 eV below the conduction-band bottom. (−1/−2) lies 0.89 eV above the valence-band top and 0.41 eV below the conduction-band bottom. At a charge of 0 the hole has a wide orbital made of the band's own states, so that hole's energy is counted from the valence-band top, and moves with it from r²SCAN to HSE06.", "At a charge of −2, it has 2 Se at 2.58 Å and 2 Te at 2.74 Å, where Ga had 2 Se at 2.43 Å and 2 Te at 2.61 Å. At a charge of −1, with one unpaired electron and 41% of the atoms' spin on one Te, one Ag and one Se, it has 2 Se at 2.58 Å and 2 Te at 2.73 Å, where Ga had 2 Se at 2.43 Å and 2 Te at 2.61 Å. At a charge of 0, with two unpaired electrons and 51% of the atoms' spin on three Te, two Se and one Ag, it has 2 Se at 2.57 Å and 2 Te at 2.74 Å, where Ga had 2 Se at 2.43 Å and 2 Te at 2.61 Å.", "Formation energy, not settled: 0.93 eV with the Fermi level in mid-gap (1.44 eV at the valence-band top and −0.12 eV at the conduction-band bottom), under the conditions of growth that favour the defect most, with chemical potentials, counted from the elements at 0 K, of −0.12 eV for Ag and −1.08 eV for Ga, in equilibrium with elemental Te, solid Ag₂Te from the Materials Project and solid AgGaTe₂ from the Materials Project. Under the conditions that favour it least, it costs 0.24 eV more. Where the energy is below zero, the defect would form until it had moved the Fermi level. These energies put the crystal 12 meV per atom above its competing phases of other formulas, which is within the functional's error, so it is taken as level with them, which narrows the chemical potentials' range or fixes them.", "At a charge of −2 the defect can capture a hole from the valence-band top, which frees 0.89 eV. Its luminescence isn't settled, since its levels aren't, so these numbers are only for information. The atoms then move, by 2.2 amu^½ Å in mass-weighted distance, and give 0.08 eV to phonons, so the emission peaks at 0.81 eV. Of that relaxation, 0.04 eV is the correction for the cell's size, mostly for the ions' polarisation beyond it. The motion and its forces are only those within the cell. They relax too little within the cell for the phonons' energy to be told from noise, but by a classical estimate the band is 0.15 eV wide at half its height at 300 K. As it came, that energy is 20 meV, for a Huang–Rhys factor of 4.0, which is only for information. The two states' parabolas cross 2.0 eV up, which is the classical barrier to capture without light. Any error in HSE06's gap passes into these energies.", "At a charge of −4 at least one starting structure didn't settle, or rearranged the whole cell, and is left out. Where Ag has a partly filled d or f shell, its levels are less sure, since r²SCAN misplaces such a shell.", "These further numbers aren't settled. A state at a charge of −4 isn't counted, since the whole cell rearranged. If it is counted, then by r²SCAN+rVV10's own states, at +2, +1, 0, −1, −2 and −4, the uncounted state at a charge of −4 misses being stable by 0.85 eV. At a charge of −1 the search for a trapped hole found one that is bound by 0.85 eV, but only 19% of it lies on its leading atom. The distortion that traps the hole costs 0.09 eV, so that its light would peak at 0.35 eV."]}, "run_times": {"this_property": ["Our DFT code, r²SCAN single point, 2 runs (8 atoms): 15 s (48 k-points) and 31 s (180 k-points) on 4 vCPUs (AMD EPYC).", "Our DFT code, r²SCAN single point with band energies (8 atoms, 5×5×5 k-mesh, bands at 171 k-points): 18 s on 16 vCPUs (AMD EPYC).", "Our DFT code, r²SCAN single point with band energies, 2 runs (8 atoms): 15 s (80 k-points, bands at 4 k-points) and 20 s (5×5×5 k-mesh, bands at 5 k-points) on 4 vCPUs (AMD EPYC).", "Our DFT code, HSE06 single point with band energies (8 atoms, 75 k-points, bands at 1 k-point): 1.8 min on 16 vCPUs (AMD EPYC).", "Our DFT code, HSE06 single point (8 atoms, 75 k-points): 94 s on 16 vCPUs (AMD EPYC).", "Our DFT code, r²SCAN DFPT Γ-point phonons, permittivity and Born charges with their ground state (8 atoms, 5×5×5 k-mesh, 294-point k-mesh for the density and further k-points of its own for the field's response): 3.2 min on 16 vCPUs (AMD EPYC).", "pydefect, finite-size charge corrections, 31 runs: 2 to 3 s each on 4 vCPUs (AMD EPYC), summing to 74 s.", "Its runs, timed or not, include those on the perfect crystal, and any on an element, but not those behind its hull of competing phases."]}}